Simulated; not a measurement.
{"reaction": "[Cu(H₂O)₆]²⁺ + C₆H₁₈N₄ ⇌ [Cu(C₆H₁₈N₄)(H₂O)]²⁺ + 5 H₂O", "what": "Binding of C₆H₁₈N₄, to give Cu(II) with 1 × triethylenetetramine, at a net charge of +2", "ligand": {"name": "triethylenetetramine", "as_a_neutral_molecule": "C₆H₁₈N₄", "SMILES_without_its_movable_protons,_and_with_its_donors_numbered": "[NH2:1]CC[NH:2]CC[NH:3]CC[NH2:4]"}, "about": "An equilibrium in water at 25 °C and infinite dilution, of the sort that decides what wet etches, cleans and polishes dissolve and keep in solution. A complex here has one central atom, and is given in its lowest form found, with whatever number of bound waters that has. Ions and ligands are crossed to fill series, so many of these species would really precipitate, polymerise or react further, or form too slowly to be seen, and none of that is considered.", "series": ["Binding of C₆H₁₈N₄, to give M(II) with 1 × triethylenetetramine, at a net charge of +2", "Binding of L, with a charge of 0, to give Cu(II) with 1 × L, at a net charge of +2", "Binding of C₆H₁₈N₄, to give Cu(II) with n × triethylenetetramine, at a net charge of +2"], "method": {"solvent": "There are two models of the water, both inside a continuum. The fuller one gives each solute 12 explicit outer waters, beyond any that are bound to its centre. The other has no outer waters. The continuum has no hydrogen bonds, and hydrates small or highly charged ions too weakly, so without outer waters a reaction that neutralises charge is often too favourable by many powers of ten.", "structures": "The learned potential OrbMol-v2, with a cheap continuum and corrections from DFT, searched the number of bound waters, the donors, the protons' places, the shape and the conformation. The lowest forms were then relaxed in B3LYP-D4 by PySCF, in C-PCM water with SMD's radii, with def2-SVP on H to F, def2-TZVP on heavier atoms (less the main groups' f functions), and diffuse functions on N, chalcogens and halogens. They were ranked by their free energy in ωB97M-V, the main method, less 8 kJ/mol for each bound water, which is our estimate of its gain from outer waters. The lowest was given outer waters, as were any close second and any likely form with one or two more bound waters, which may last only among outer ones. The lowest of those was then taken, by that method and the potential's vibrations, or by DFT's own where those were in doubt. It's used in every method. The model with no outer waters uses the form from which that cluster was begun, which needn't be its own lowest. Except under its clusters, a species is described below as it is with no outer waters.", "outer_waters": "The learned potential searched about 250 arrangements of the outer waters on that form, and B3LYP-D4 relaxed the whole of the likeliest cluster in which the solute keeps its protons and ligands. Its vibrations are from one-sided differences of DFT's forces, less the potential's estimate of their anharmonic error. A solute X has the chemical potential of X(H₂O)₁₂, less that of (H₂O)₁₂ at a twelfth of the liquid's concentration. One minimum so stands for the liquid's many arrangements. Bound waters may come off as it relaxes, which leaves more than 12 outer ones, and those further ones are subtracted at water's own chemical potential. The solute's conformation isn't searched again among the waters, so it may keep an inner hydrogen bond that they would really open. A free ligand, or an ion with only water's ligands, usually has the mean of two or three independent searches. Any CCSD(T) value with outer waters is ωB97M-V's, plus what CCSD(T) changes in the reaction without them, in which each proton is for this counted as H₃O⁺ less H₂O. There is none if a species has another form among the waters.", "free_energies": "All methods share the terms for nuclear motion: a rigid rotor with B3LYP-D4's unscaled harmonic vibrations, from differences of its forces, with Grimme's free-rotor entropy for modes under about 100 cm⁻¹. Small imaginary wavenumbers, which waters' nearly free turns often give, count as real. The terms include the spin's multiplicity and the symmetry number, which for a complex and its clusters is that of its donors on the nearest ideal polyhedron, halved if it's chiral and its ligand isn't. A linear complex has the whole molecule's, if that is larger. Other forms, conformers and orbital degeneracy aren't counted. Solutes are at 1 mol/L, and water is the pure liquid.", "energies": "Final energies are single points by PySCF, in the def2-TZVPD basis with density fitting, in SMD's continuum of water at 25 °C, with SMD18's radii for Br and I and at least 2 Å for each metal. Elements past Kr have def2's scalar-relativistic core potentials, and there is no other relativity, no spin–orbit coupling and no counterpoise correction. The second continuum is C-PCM, with 1.2 times the van der Waals radii (1.32 Å for H, and at least 2.4 Å for metals) and no surface tensions. The values in a vacuum are on the same structures. There most ions with two or more negative charges don't bind their last electrons, which only the basis holds in. Open shells are unrestricted. Several fillings of the centre's open shell were tried where its levels lie close.", "water": "With outer waters, a water molecule's chemical potential is the step from (H₂O)₁₂ to (H₂O)₁₃, by the means of about 16 searches of each. Without them, it's that of one molecule in the continuum, at 55.34 mol/L.", "properties": "Charges, spins and Wiberg's bond orders are of ωB97M-V's orbitals in SMD, in intrinsic atomic orbitals that are built on the free atoms' Hartree–Fock orbitals. The frontier levels are that calculation's too, where the lowest empty one is often a diffuse state, and the dipole is about the centre of mass.", "tests": "Of 464 species that were searched again with twice the starts, 13 came out over 14 kJ/mol lower with outer waters, which is 2.5 powers of ten in a constant, and 13 as much higher. The largest fall was 25 kJ/mol. Of 925 searches of outer waters on ions that had several, 1 ended over 25 kJ/mol above their middle one, or the lower of two. Such a stray is left out, but wouldn't be noticed in a complex with a ligand, which nearly always has only one. In 189 reactions with no outer waters, ωB97M-V/def2-QZVPPD was 2.9 kJ/mol from the main method on average (4.2% of their free energies' mean size). In 189 reactions with no outer waters, ωB97M-V by Psi4 was 0.9 kJ/mol from the main method on average (1.3% of their free energies' mean size).", "runs": "The runs below include those on rival forms, whose warnings needn't apply to the forms that are used."}, "results": [{"model": "with 12 outer waters", "equation": "[Cu(H₂O)₆]²⁺ + C₆H₁₈N₄ ⇌ [Cu(C₆H₁₈N₄)(H₂O)]²⁺ + 5 H₂O", "known_error": "Against 553 binding constants that were measured, or follow from measured constants, ωB97M-V's values with 12 outer waters were 2.5 powers of ten off on average (50% of their mean size), with a mean error of +1.8. The other methods' average misses were: PBE0-D3(BJ) 3.3, r²SCAN-D4 2.9, CCSD(T) 2.5 (on 131). Between like-charged cases that differ only in the ion or the ligand, the 2741 changes were off by 67% of their measured mean size, and 92% of the 1754 of a power of ten or more had the right sign. Within one oxidation state, the 2708 changes were off by 67% of their measured mean size, and 92% of the 1736 of a power of ten or more had the right sign. The check of ωB97M-V, whose marks were 2 powers of ten, 50% and 85%, was missed. For the 80 with a ligand that we class, like this one, as binding by three or more donors, the mean error was +6.2, with a standard deviation of 4.0. For the 78 with this case's charges, the mean error was +2.4, with a standard deviation of 1.8. For the 59 with this ion, the mean error was +2.8, with a standard deviation of 2.0. For the 3 with this ligand, the mean error was +5.8.", "scatter": "Independent searches of one solute's outer waters scatter by about 6 kJ/mol, which here is a standard deviation of about 1.3 in the value.", "log₁₀ K of binding": {"ωB97M-V": 26.3, "PBE0-D3(BJ)": 30.2, "r²SCAN-D4": 27.3}, "agreement": "The 3 methods agree in sign, and span 3.9, or 15% of ωB97M-V's value. They share the structures and the model of the water, whose errors aren't in that spread."}, {"model": "with no outer waters", "equation": "[Cu(H₂O)₆]²⁺ + C₆H₁₈N₄ ⇌ [Cu(C₆H₁₈N₄)(H₂O)]²⁺ + 5 H₂O", "known_error": "Against 553 binding constants that were measured, or follow from measured constants, ωB97M-V's values with no outer waters were 9.3 powers of ten off on average (185% of their mean size), with a mean error of +9.3. The other methods' average misses were: PBE0-D3(BJ) 10.0, r²SCAN-D4 10.1, LC-ωPBE-D3(BJ) 10.4, CCSD(T) 9.1 (on 188). Between like-charged cases that differ only in the ion or the ligand, the 2741 changes were off by 121% of their measured mean size, and 93% of the 1754 of a power of ten or more had the right sign. Within one oxidation state, the 2708 changes were off by 120% of their measured mean size, and 93% of the 1736 of a power of ten or more had the right sign. The check of ωB97M-V, whose marks were 2 powers of ten, 50% and 85%, was missed. For the 80 with a ligand that we class, like this one, as binding by three or more donors, the mean error was +16.8, with a standard deviation of 9.9. For the 78 with this case's charges, the mean error was +4.3, with a standard deviation of 3.5. For the 59 with this ion, the mean error was +9.6, with a standard deviation of 5.4. For the 3 with this ligand, the mean error was +14.2.", "log₁₀ K of binding": {"ωB97M-V": 36.9, "PBE0-D3(BJ)": 40.3, "r²SCAN-D4": 39.4, "LC-ωPBE-D3(BJ)": 45.2}, "agreement": "The 4 methods agree in sign, and span 8.3, or 22% of ωB97M-V's value. They share the structures and the model of the water, whose errors aren't in that spread.", "in_another_continuum": {"ωB97M-V in C-PCM": 41.5}}], "free_energy's_parts_kJ_per_mol": {"ωB97M-V energy in a vacuum": -202.1, "ωB97M-V SMD solvation": 65.9, "B3LYP-D4 nuclear motion, with spin and symmetry": -74.7, "total with no outer waters": -210.9, "ωB97M-V change to the model with outer waters": 60.9, "total with 12 outer waters": -150.0}, "species": [{"species": "[Cu(H₂O)₆]²⁺", "spin": "doublet", "spins_tried": ["doublet"], "ωB97M-V_⟨S²⟩": 0.751, "coordination_number": 6, "shape": "octahedral", "bonds_to_the_centre": [{"donor": "H₂O", "B3LYP-D4_lengths_Å": [2.022, 2.025, 2.027, 2.028, 2.302, 2.309], "ωB97M-V_bond_orders": [0.18, 0.18, 0.18, 0.18, 0.07, 0.07]}], "ωB97M-V_charges_e": {"Cu": 1.49, "H₂O, on average": 0.09}, "ωB97M-V_spin_on_the_centre": 0.81, "most_positive_proton": {"on": "O", "ωB97M-V_charge_e": 0.442, "B3LYP-D4_bond_length_Å": 0.973}, "ωB97M-V_levels_eV": {"highest filled": -11.1, "lowest empty": -1.126}, "ωB97M-V_dipole_D": 3.8, "ωB97M-V_SMD_solvation_energy_kJ_per_mol": -919.8, "B3LYP-D4_zero_point_energy_kJ_per_mol": 385.2, "B3LYP-D4_symmetric_stretch_of_the_bonds_to_the_centre_cm⁻¹": 373, "symmetry_number": 24, "searched": {"relaxations by the learned potential": 264, "constitutions ranked by DFT": 8, "forms that DFT began to relax": 6}, "other_forms": [{"form": "[Cu(H₂O)₅]²⁺", "spin": "doublet", "shape": "square pyramidal", "donors": {"H₂O": 5}, "free_energy_above_it_with_no_outer_waters_kJ_per_mol": {"ωB97M-V": 5.5, "PBE0-D3(BJ)": 2.9, "r²SCAN-D4": 5.8, "LC-ωPBE-D3(BJ)": -0.2}}, {"form": "[Cu(H₂O)₄]²⁺", "spin": "doublet", "shape": "square planar", "donors": {"H₂O": 4}, "free_energy_above_it_with_no_outer_waters_kJ_per_mol": {"ωB97M-V": 33.1, "PBE0-D3(BJ)": 29.0, "r²SCAN-D4": 35.6, "LC-ωPBE-D3(BJ)": 23.6}}], "its_clusters_with_outer_waters": [{"hydrogen_bonds_given_to_the_outer_waters": 12, "hydrogen_bonds_taken_from_them": 5, "ωB97M-V_charge_on_them_e": 0.58, "B3LYP-D4_bonds_to_the_centre_Å": {"H₂O": [2.018, 2.023, 2.03, 2.035, 2.403, 2.435]}, "ωB97M-V_chemical_potential_less_that_with_no_outer_waters_kJ_per_mol": -25.5}, {"hydrogen_bonds_given_to_the_outer_waters": 12, "hydrogen_bonds_taken_from_them": 4, "ωB97M-V_charge_on_them_e": 0.6, "B3LYP-D4_bonds_to_the_centre_Å": {"H₂O": [1.963, 1.994, 2.066, 2.082, 2.33, 2.508]}, "ωB97M-V_chemical_potential_less_that_with_no_outer_waters_kJ_per_mol": -27.8}, {"hydrogen_bonds_given_to_the_outer_waters": 12, "hydrogen_bonds_taken_from_them": 4, "ωB97M-V_charge_on_them_e": 0.62, "B3LYP-D4_bonds_to_the_centre_Å": {"H₂O": [2.004, 2.019, 2.022, 2.033, 2.425, 2.428]}, "ωB97M-V_chemical_potential_less_that_with_no_outer_waters_kJ_per_mol": -25.9}]}, {"species": "C₆H₁₈N₄", "spin": "singlet", "most_positive_proton": {"on": "N", "ωB97M-V_charge_e": 0.29, "B3LYP-D4_bond_length_Å": 1.02}, "ωB97M-V_most_negative_donor's_charge_e": -0.72, "ωB97M-V_levels_eV": {"highest filled": -8.602, "lowest empty": 1.376}, "ωB97M-V_dipole_D": 4.63, "ωB97M-V_SMD_solvation_energy_kJ_per_mol": -67.5, "B3LYP-D4_zero_point_energy_kJ_per_mol": 678.5, "symmetry_number": 1, "searched": {"relaxations by the learned potential": 220, "constitutions ranked by DFT": 1, "forms that DFT began to relax": 5}, "its_clusters_with_outer_waters": [{"hydrogen_bonds_given_to_the_outer_waters": 1, "hydrogen_bonds_taken_from_them": 4, "ωB97M-V_charge_on_them_e": -0.45, "ωB97M-V_chemical_potential_less_that_with_no_outer_waters_kJ_per_mol": 5.8}, {"hydrogen_bonds_given_to_the_outer_waters": 3, "hydrogen_bonds_taken_from_them": 4, "ωB97M-V_charge_on_them_e": -0.43, "ωB97M-V_chemical_potential_less_that_with_no_outer_waters_kJ_per_mol": 3.6}, {"hydrogen_bonds_given_to_the_outer_waters": 0, "hydrogen_bonds_taken_from_them": 4, "ωB97M-V_charge_on_them_e": -0.45, "ωB97M-V_chemical_potential_less_that_with_no_outer_waters_kJ_per_mol": 2.7}]}, {"species": "[Cu(C₆H₁₈N₄)(H₂O)]²⁺", "spin": "doublet", "spins_tried": ["doublet"], "ωB97M-V_⟨S²⟩": 0.753, "coordination_number": 5, "shape": "square pyramidal", "opposite_each_other": ["amine N (like atom 1) of C₆H₁₈N₄ and amine N (like atom 2) of C₆H₁₈N₄", "amine N (like atom 1) of C₆H₁₈N₄ and amine N (like atom 2) of C₆H₁₈N₄"], "bonds_to_the_centre": [{"donor": "amine N (like atom 1) of C₆H₁₈N₄", "B3LYP-D4_lengths_Å": [2.041, 2.052], "ωB97M-V_bond_orders": [0.23, 0.22]}, {"donor": "amine N (like atom 2) of C₆H₁₈N₄", "B3LYP-D4_lengths_Å": [2.048, 2.053], "ωB97M-V_bond_orders": [0.22, 0.23]}, {"donor": "H₂O", "B3LYP-D4_lengths_Å": [2.293], "ωB97M-V_bond_orders": [0.07]}], "ωB97M-V_charges_e": {"Cu": 1.28, "C₆H₁₈N₄": 0.67, "H₂O": 0.04}, "ωB97M-V_spin_on_the_centre": 0.65, "most_positive_proton": {"on": "O", "ωB97M-V_charge_e": 0.425, "B3LYP-D4_bond_length_Å": 0.97}, "ωB97M-V_levels_eV": {"highest filled": -9.199, "lowest empty": -0.227}, "ωB97M-V_dipole_D": 4.38, "ωB97M-V_SMD_solvation_energy_kJ_per_mol": -767.5, "B3LYP-D4_zero_point_energy_kJ_per_mol": 763.2, "symmetry_number": 1, "searched": {"relaxations by the learned potential": 264, "constitutions ranked by DFT": 32, "forms that DFT began to relax": 9}, "other_forms": [{"form": "[Cu(C₆H₁₈N₄)]²⁺", "spin": "doublet", "shape": "square planar", "donors": {"amine N (like atom 1) of C₆H₁₈N₄": 2, "amine N (like atom 2) of C₆H₁₈N₄": 2}, "free_energy_above_it_with_no_outer_waters_kJ_per_mol": {"ωB97M-V": 5.7, "PBE0-D3(BJ)": 2.5, "r²SCAN-D4": 5.2, "LC-ωPBE-D3(BJ)": 1.5}}], "B3LYP-D4_harmonic_wavenumbers_cm⁻¹": "50 61 80 86 94 134 174 204 212 238 271 275 292 305 335 359 382 406 430 440 444 503 525 571 620 630 810 859 885 902 920 923 943 960 996 1015 1025 1033 1056 1067 1073 1096 1107 1110 1135 1168 1225 1261 1275 1290 1303 1313 1320 1348 1364 1375 1391 1409 1412 1448 1453 1456 1457 1462 1469 1472 1478 1577 1581 1583 3048 3049 3054 3063 3064 3067 3106 3107 3110 3124 3125 3126 3475 3476 3479 3503 3548 3550 3762 3837", "B3LYP-D4_atoms_Å": "Cu 0.000 0.000 0.000; N 0.180 -1.545 1.338; C 1.490 -2.204 1.111; C 1.871 -2.066 -0.357; N 1.824 -0.630 -0.700; C 1.941 -0.275 -2.135; C 0.555 -0.138 -2.754; N -0.244 0.753 -1.889; C -1.694 0.829 -2.150; C -2.376 1.327 -0.883; N -1.976 0.450 0.244; H 0.076 -1.261 2.315; H -0.587 -2.197 1.147; H 1.466 -3.263 1.408; H 2.237 -1.692 1.735; H 2.872 -2.489 -0.544; H 1.150 -2.599 -0.997; H 2.554 -0.145 -0.173; H 2.468 0.689 -2.193; H 2.541 -1.020 -2.681; H 0.626 0.246 -3.785; H 0.047 -1.114 -2.788; H 0.156 1.696 -1.910; H -2.047 -0.185 -2.396; H -1.919 1.486 -3.005; H -3.469 1.349 -1.011; H -2.039 2.348 -0.651; H -2.517 -0.420 0.228; H -2.173 0.895 1.144; O 0.820 1.791 1.174; H 0.426 2.628 0.878; H 0.604 1.742 2.118", "its_clusters_with_outer_waters": [{"hydrogen_bonds_given_to_the_outer_waters": 8, "hydrogen_bonds_taken_from_them": 1, "ωB97M-V_charge_on_them_e": 0.27, "B3LYP-D4_bonds_to_the_centre_Å": {"amine N (like atom 1) of C₆H₁₈N₄": [2.038, 2.059], "amine N (like atom 2) of C₆H₁₈N₄": [2.051, 2.065], "H₂O": [2.269]}, "ωB97M-V_chemical_potential_less_that_with_no_outer_waters_kJ_per_mol": -6.6}], "the_first_cluster's_B3LYP-D4_atoms_Å": "Cu 0.000 0.000 0.000; N -0.365 -1.639 1.192; C 0.729 -2.610 0.975; C 1.161 -2.547 -0.484; N 1.522 -1.150 -0.791; C 1.691 -0.807 -2.221; C 0.378 -0.280 -2.788; N -0.104 0.785 -1.892; C -1.489 1.247 -2.085; C -1.915 1.975 -0.817; N -1.690 1.085 0.345; H -0.499 -1.453 2.191; H -1.245 -2.044 0.853; H 0.423 -3.634 1.241; H 1.573 -2.331 1.624; H 2.006 -3.229 -0.676; H 0.328 -2.845 -1.139; H 2.382 -0.908 -0.290; H 2.458 -0.023 -2.283; H 2.049 -1.674 -2.800; H 0.521 0.085 -3.819; H -0.381 -1.077 -2.815; H 0.531 1.596 -1.947; H -2.128 0.366 -2.251; H -1.580 1.905 -2.965; H -2.968 2.292 -0.884; H -1.300 2.875 -0.683; H -2.486 0.445 0.457; H -1.631 1.625 1.212; O 1.350 1.255 1.323; H 1.202 2.215 1.117; H 1.098 1.142 2.271; O -3.991 -0.776 0.833; H -4.904 -0.728 0.514; H -3.650 -1.661 0.557; O -1.114 -1.140 4.098; H -2.002 -0.747 3.913; H -1.216 -1.677 4.898; O 1.584 3.199 -1.971; H 2.533 3.076 -1.700; H 1.600 3.805 -2.726; O -1.825 2.436 3.335; H -0.964 2.029 3.573; H -2.456 1.683 3.316; O 0.967 3.838 0.637; H 0.986 3.737 -0.342; H 0.057 4.126 0.898; O -3.409 0.129 3.328; H -3.685 -0.227 2.445; H -4.198 0.090 3.890; O 0.512 0.996 3.895; H 0.004 0.164 4.080; H 1.084 1.148 4.662; O 3.779 0.506 0.445; H 2.937 0.790 0.888; H 4.416 0.361 1.160; O -1.510 4.508 1.591; H -1.694 3.741 2.189; H -2.195 4.461 0.907; O 4.094 2.882 -0.971; H 4.060 2.019 -0.495; H 4.009 3.556 -0.258; O -2.799 -3.120 0.067; H -2.852 -3.303 -0.885; H -3.075 -3.944 0.497; O 3.515 4.780 1.010; H 3.834 4.547 1.895; H 2.561 4.525 1.004"}], "run_times": ["a search by a learned potential (OrbMol-v2, with a cheap continuum), with single points by B3LYP-D4 in C-PCM water in PySCF, 2 runs (3 to 19 atoms): 18 to 197 s each on 8 vCPUs (AMD EPYC).", "relaxation of the likeliest forms by B3LYP-D4 in C-PCM water, in PySCF, 2 runs (19 to 28 atoms): 279 to 597 s each on 8 vCPUs (AMD EPYC).", "a search by a learned potential (OrbMol-v2, with a cheap continuum), with single points and forces by B3LYP-D4 in C-PCM water in PySCF (19 atoms): 230 s on 8 vCPUs (AMD EPYC).", "relaxation of the likeliest forms by B3LYP-D4 in C-PCM water, in PySCF (3 atoms): 17 s on 4 vCPUs (AMD EPYC).", "vibrations by B3LYP-D4 in C-PCM water, in PySCF (3 atoms): 5 s on 4 vCPUs (AMD EPYC).", "def2-TZVPD single points in PySCF, in four functionals in SMD water, and in ωB97M-V also in C-PCM and a vacuum, 10 runs (3 to 29 atoms): 11 to 1,495 s each on 4 vCPUs (AMD EPYC, Intel Xeon).", "vibrations by B3LYP-D4 in C-PCM water, in PySCF, 5 runs (13 to 29 atoms): 98 to 1,358 s each on 16 vCPUs (AMD EPYC, Intel Xeon).", "a search of outer waters by a learned potential (OrbMol-v2, with a cheap continuum), 7 runs (55 to 68 atoms): 794 to 1,959 s each on 32 vCPUs (AMD EPYC).", "relaxation with outer waters by B3LYP-D4 in C-PCM water, in PySCF, 6 runs (55 to 64 atoms): 841 to 1,263 s each on 16 vCPUs (AMD EPYC, Intel Xeon).", "vibrations with outer waters by B3LYP-D4 in C-PCM water, in PySCF, 24 runs (55 to 68 atoms): 1,701 to 3,997 s each on 32 vCPUs (AMD EPYC, Intel Xeon).", "def2-TZVPD single points in PySCF, in three functionals in SMD water, 3 runs (55 atoms): 1,244 to 1,498 s each on 16 vCPUs (AMD EPYC).", "a search by a learned potential (OrbMol-v2, with a cheap continuum), with single points by B3LYP-D4 in C-PCM water in PySCF (28 atoms): 224 s on 16 vCPUs (AMD EPYC).", "def2-TZVPD single points in PySCF, in three functionals in SMD water, 4 runs (64 to 68 atoms): 845 to 1,690 s each on 32 vCPUs (AMD EPYC, Intel Xeon).", "a search by a learned potential (OrbMol-v2, with a cheap continuum), with single points and forces by B3LYP-D4 in C-PCM water in PySCF (44 atoms): 1,562 s on 16 vCPUs (AMD EPYC).", "relaxation of the likeliest forms by B3LYP-D4 in C-PCM water, in PySCF (35 atoms): 1,024 s on 16 vCPUs (AMD EPYC).", "def2-TZVPD single points in PySCF, in four functionals in SMD water, and in ωB97M-V also in C-PCM and a vacuum, 3 runs (32 atoms): 1,025 to 1,156 s each on 8 vCPUs (AMD EPYC, Intel Xeon).", "vibrations by B3LYP-D4 in C-PCM water, in PySCF (32 atoms): 677 s on 32 vCPUs (AMD EPYC).", "a search for forms with more bound waters by a learned potential (OrbMol-v2, with a cheap continuum), with single points by B3LYP-D4 in C-PCM water in PySCF (35 atoms): 167 s on 8 vCPUs (Intel Xeon).", "relaxation with outer waters by B3LYP-D4 in C-PCM water, in PySCF (68 atoms): 1,333 s on 32 vCPUs (AMD EPYC)."]}